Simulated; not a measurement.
{"formula": "Hf2CoNi", "space_group": "Amm2", "property": "relaxed structure and formation energy", "method": {"name": "r²SCAN", "program": "our DFT code", "known_error": "On magnetic metals in our tests, it missed measured formation enthalpies by 0.08 eV per atom and volumes by 2% on average. Its competing phases and elements may have used any of our builds. Put on one zero, their energies agreed within 0.13 meV per atom in nine of ten, but about one magnetic run in fifty ended in another state."}, "notes": ["A learned potential took the relaxation's first steps, and DFT finished it. No distortion of lower symmetry was looked for, except any that an order of spins or orbitals brings, so the crystal may be unstable against one.", "The values with spin–orbit coupling rest on a further run, with no atom moved and the spins started along c. All the others leave it out. In our tests on six compounds, our DFT code and VASP differed by 0.01 eV per atom on average in the coupling's effect on the formation energy.", "The hull is built from a list of measured and predicted phases of these elements, in the same method. Most of those were relaxed by a learned potential and then loosely by DFT, which in a few left the potential's cell as it was.", "In our tests the cohesive energies of 22 transition metals missed by 0.4 eV per atom on average, and a compound carries its elements' errors in proportion.", "The states at the Fermi level are averaged over about 0.1 eV.", "A label such as Hf1 counts that element's sites, in the structure's order.", "The formation energy is relative to hcp Hf, ferromagnetic fcc Co (lower in r²SCAN than its usual form) and ferromagnetic fcc Ni.", "Our list of phases has no other structure of this formula, so none was compared.", "r²SCAN puts the magnetic metals Cr, Fe and Co too low in energy beside many of their compounds, so one that has been made can seem unstable, most of all where that element is among its competing phases. In our tests, the formation energies of CoSb, Co₂P, Zr₂Co, HfCo₂, FeGe, FeSi and Cr₃Si lay about 0.1 to 0.2 eV per atom above measured ones, but those of Pt's alloys with Cr or Fe (CrPt₃, FePt, FePt₃ and Fe₃Pt) lay about as far below.", "r²SCAN can give a metal moments that are too large, or that the real one lacks, and can choose the wrong order."], "structure": {"cell": {"a": 4.126, "b": 3.179, "c": 9.661}, "sites": [["Hf", "2a", 0, 0, 0], ["Hf", "2b", 0.5, 0, 0.2811], ["Co", "2a", 0, 0, 0.7265], ["Ni", "2b", 0.5, 0, 0.5571]], "relaxed_in": "r²SCAN", "before_relaxation": {"source": "a guess, made by putting other elements into another crystal's structure, and relaxing or resizing it with learned potentials", "space_group": "Amm2", "cell": {"a": 4.039, "b": 3.202, "c": 9.689}, "sites": [["Hf", "2a", 0, 0, 0], ["Hf", "2b", 0.5, 0, 0.2799], ["Co", "2a", 0, 0, 0.7281], ["Ni", "2b", 0.5, 0, 0.5563]]}}, "values": {"formation_energy_eV_per_atom": -0.392, "energy_above_hull_meV_per_atom": 64, "cohesive_energy_eV_per_atom": 5.92, "band_gap_eV": 0.0, "states_at_fermi_level_per_eV_per_atom": 0.63, "unenhanced_sommerfeld_coefficient_mJ_per_K2_per_mol_of_atoms": 1.48, "density_g_per_cm3": 12.44, "volume_Å3_per_atom": 15.84, "magnetic_order": "antiferromagnetic", "kind_of_order_is_decided_in_this_method": true, "net_moment_μB_per_formula_unit": 0.0, "formation_energy_with_spin_orbit_eV_per_atom": -0.403, "band_gap_with_spin_orbit_eV": 0.0, "states_at_fermi_level_with_spin_orbit_per_eV_per_atom": 0.61, "dimensions_of_bonding": 3, "is_polar": true, "nearest_neighbours_Å": {"Co–Ni": 2.63, "Hf–Co": 2.64}, "neighbours": {"Hf1": "3 Co (1 at 2.64 and 2 at 2.70 Å), 4 Ni at 2.66 Å and 8 Hf (2 at 3.18, 4 at 3.35 and 2 at 3.41 Å)", "Hf2": "4 Co at 2.66 Å, 3 Ni (1 at 2.67 and 2 at 2.69 Å) and 8 Hf (2 at 3.18, 4 at 3.35 and 2 at 3.41 Å)", "Co": "2 Ni at 2.63 Å and 7 Hf (1 at 2.64, 4 at 2.66 and 2 at 2.70 Å)", "Ni": "2 Co at 2.63 Å and 7 Hf (4 at 2.66, 1 at 2.67 and 2 at 2.69 Å)"}, "shortest_distances_of_other_pairs_Å": {"Co–Co": 3.18, "Ni–Ni": 3.18}, "lowest_mixture_of_other_formulas": [{"formula": "HfCo", "space_group": "Pm-3m", "share_of_atoms": 0.5, "formation_energy_eV_per_atom": -0.412, "structure_is_from": "the Materials Project"}, {"formula": "HfNi", "space_group": "Cmcm", "share_of_atoms": 0.5, "formation_energy_eV_per_atom": -0.5, "structure_is_from": "the Materials Project"}], "energy_above_that_mixture_meV_per_atom": 64}, "notes_on_the_results": {"notes": ["The relaxed crystal is itself among the listed phases, one built by analogy with a form of Zr₂CoNi."]}, "run_times": {"relaxation_and_ground_state": ["The learned potential PET-OMat, first guess at the structure, which DFT may not use (4 atoms): 10 s on 4 vCPUs (AMD EPYC).", "Our DFT code, r²SCAN single point, 10 runs: from 10 s (4 atoms, 480 k-points, light settings) to 40 s (8 atoms, 240 k-points, spin-polarised, light settings) on 4 vCPUs (AMD EPYC), summing to 4.0 min.", "Our DFT code, r²SCAN single point, 5 runs (spin-polarised): from 32 s (16 atoms, 144 k-points, light settings) to 2.6 min (16 atoms, 864 k-points) on 16 vCPUs (AMD EPYC), summing to 5.1 min.", "Our DFT code, r²SCAN relaxation, 5 runs (spin-polarised): from 17 s (4 atoms, 576 k-points, 5 steps) to 4.0 min (16 atoms, 864 k-points, 5 steps) on 16 vCPUs (AMD EPYC), summing to 7.5 min.", "Our DFT code, r²SCAN single point, 2 runs (8 atoms, spin-polarised, light settings): 2.5 min (270 k-points) and 9.3 min (240 k-points) on 4 vCPUs (AMD EPYC).", "Our DFT code, r²SCAN single point, 4 runs (16 atoms, spin-polarised, light settings): from 51 s (120 k-points) to 12 min (144 k-points) on 16 vCPUs (AMD EPYC), summing to 21 min.", "Our DFT code, r²SCAN single point with band energies (16 atoms, 864 k-points, bands at 176 k-points, spin-polarised): 8.5 min on 16 vCPUs (AMD EPYC).", "Our DFT code, r²SCAN single point with density of states (16 atoms, 81 k-points, 648-point k-mesh for the density of states, spin-polarised): 70 s on 16 vCPUs (AMD EPYC).", "Our DFT code, r²SCAN+SOC single point with density of states (16 atoms, 81 k-points, 648-point k-mesh for the density of states): 2.9 min on 16 vCPUs (AMD EPYC).", "Together these used 13 vCPU-hours."]}}